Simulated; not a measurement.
{"formula": "BrCl", "space_group": "Cmcm", "property": "refractive index and optical absorption", "method": {"name": "r²SCAN+rVV10 by independent particles, moved to HSE06's gap, without excitons, local fields, phonons or spin–orbit coupling", "program": "dft", "known_error": "In our tests on 54 crystals with direct gaps over 1.2 eV, it missed the refractive index measured below the gap by 3% on average, while Abbe numbers were about a quarter too high, and absorption near the edge was often only half the measured."}, "notes": ["Local fields would lower the index and the absorption most for light polarised perpendicular to its chains.", "The onsets share the error of HSE06's gap. In our tests on 150 semiconductors to which it gave 1 to 4 eV, HSE06 missed the measured gap by 0.3 eV on average, and was up to about 1 eV too narrow in ionic ones.", "Coordinates of k are in the reciprocal axes of the conventional cell.", "The remaining notes are on the crystal's structure and ground state.", "The gap of a halide in r²SCAN+rVV10 is typically 25 to 35% too narrow, by our tests."], "structure": {"cell": {"a": 6.391, "b": 4.569, "c": 7.702}, "sites": [["Br", "4a", 0, 0, 0], ["Cl", "4c", 0, 0.313, 0.25]], "relaxed_in": "r²SCAN+rVV10", "starting_structure": "a calculated one from the Open Quantum Materials Database"}, "values": {"refractive_index_at_long_wavelengths": 2.29, "electronic_permittivity": 5.24, "refractive_index_at_589_nm": 2.46, "refractive_index_at_589_nm_by_polarisation": {"along a": 1.66, "along b": 2.36, "along c": 3.13}, "birefringence_at_long_wavelengths": 1.207, "birefringence_at_589_nm": 1.465, "abbe_number": 9.5, "onset_of_direct_absorption_at_1_per_μm_eV": 3.29, "onset_above_band_gap_eV": 0.34, "onset_of_direct_absorption_at_10_per_μm_eV": 3.77, "direct_absorption_at_589_nm_per_μm": 0, "efficiency_of_an_ideal_solar_cell_0.5_μm_thick_by_direct_absorption_percent": 2.2}, "ground_state": {"method": "r²SCAN+rVV10", "program": "dft", "energy_above_hull_meV_per_atom": 0, "magnetic_order": "none"}, "notes_on_the_results": {"notes": ["Every transition is moved up by 1.00 eV, which makes the least direct gap 3.08 eV, as in HSE06. The band gap in HSE06 is 2.95 eV, and without phonons nothing is absorbed between the two.", "The transition across r²SCAN+rVV10's least direct gap, at a point near k = (1, 0.11, 0), is forbidden or nearly so: its Kane energy 2|p|²/m is under 0.01 eV. The first transition at that point whose mean Kane energy is 1 eV or more lies 2.31 eV higher.", "Some polarisation reaches 1 per μm at 3.21 eV, and at 3.74 eV all of them do, a spread of 0.53 eV. By axis, it is first reached at 3.28 eV along a, 3.21 eV along b and 3.68 eV along c.", "Up to 10 eV, the mean ε₂, smoothed by 0.1 eV, has peaks of 14 at 4.0 eV and 11 at 5.4 eV.", "Sunlight (AM1.5G) offers 2.1 mA/cm² above the band gap of 2.95 eV, of which a film 500 nm thick on a mirror, with no reflection at its front, absorbs 0.9 by direct transitions. With only the radiative loss of a perfect absorber with that gap, a film's efficiency would be 2.2%."]}, "run_times": {"this_property": ["HSE06 single point with band energies (4 atoms, 108 k-points, bands at 7 k-points): 13 s on 16 vCPUs (Intel Xeon).", "r²SCAN+rVV10 single point with independent-particle optics (4 atoms, 144 k-points, 35 bands, k·p interpolation between the k-points): 20 s on 4 vCPUs (Intel Xeon).", "r²SCAN+rVV10 single point with independent-particle optics (4 atoms, 144 k-points, 1 k-point for the optics, 9 empty bands): 10 s on 4 vCPUs (Intel Xeon).", "Together these used 5.5 vCPU-minutes."]}}